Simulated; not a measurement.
{"formula": "Na3Np2TcN6", "space_group": "C2/m", "property": "band gap", "method": {"name": "HSE06, without phonons or spin–orbit coupling", "program": "dft", "known_error": "We have no test on such magnets, and in our tests on four magnetic dioxides of actinides HSE06 missed the measured gap by 0.3 eV on average."}, "notes": ["Whether the gap is direct is judged in the zone of the magnetic cell, which is twice as large as the crystal's primitive cell and folds its bands.", "Spin–orbit coupling, which is left out, splits the 5f bands of neptunium, and may change this gap markedly.", "HSE06 with spin–orbit coupling isn't set up here for magnets.", "The remaining notes are on the crystal's structure and ground state.", "A partly filled 5f shell has several states in r²SCAN, and a calculation can end in one that is up to 0.1 eV per atom above the lowest, with another gap and another ranking of the magnetic orders.", "The ground state's moments on neptunium are the spins alone, without the orbital moments that spin–orbit coupling brings. The real moments on neptunium, and their order, may be quite different, or they may vanish.", "r²SCAN puts the filled 5f levels of neptunium too high and the empty ones too low, so the real gap may be much wider than r²SCAN's.", "r²SCAN can choose the wrong magnetic order, or give one to a crystal that really has none."], "caution": "Some of these results are doubtful; see the notes after them.", "structure": {"cell": {"a": 5.666, "b": 10.048, "c": 5.889, "beta": 107.25}, "sites": [["Na", "2a", 0, 0, 0], ["Na", "4g", 0, 0.3425, 0], ["Np", "4h", 0, 0.1642, 0.5], ["Tc", "2d", 0, 0.5, 0.5], ["N", "4i", 0.2387, 0, 0.6933], ["N", "8j", 0.2344, 0.3388, 0.6888]], "relaxed_in": "r²SCAN", "starting_structure": "a calculated one from the Alexandria database"}, "values": {"band_gap_eV": 0.96, "gap_type": "indirect, but nearly direct", "least_direct_gap_eV": 0.98, "band_gap_with_spin_orbit_eV": null}, "ground_state": {"method": "r²SCAN", "program": "dft", "energy_above_hull_meV_per_atom": 72, "band_gap_eV": 0.13, "band_gap_with_spin_orbit_eV": 0.0, "magnetic_order": "antiferromagnetic"}, "notes_on_the_results": {"notes": ["HSE06 can hold up moments and open a false gap in a compound of a 4d or 5d metal that is really a metal, as many ruthenates and molybdates are."]}, "run_times": {"this_property": ["HSE06 single point with band energies, 3 runs (24 atoms, 24 k-points, spin-polarised): from 10 min (bands at 6 k-points) to 18 min (bands at 7 k-points) on 16 vCPUs (Intel Xeon), summing to 46 min.", "PBEsol+U single point, 2 runs (24 atoms, 8 k-points, spin-polarised): 31 to 58 s each on 4 vCPUs (Intel Xeon).", "PBEsol+U search for the lowest filling of the orbitals (24 atoms, 8 k-points, spin-polarised, light settings): 1.9 min on 4 vCPUs (Intel Xeon).", "Together these used 13 vCPU-hours."]}}